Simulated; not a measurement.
{"formula": "InSiTe3", "space_group": "P-31m", "property": "point defect", "of": {"defect": "Te vacancy"}, "method": {"name": "HSE06 supercell at one k-point, with the atoms held where r²SCAN+rVV10 left them after a search in PBEsol, and corrected for its size", "program": "VASP 6.6.1, with our DFT code for the band gap and the permittivities, and pydefect 0.10.1 for the correction", "known_error": "Seven anion vacancies' levels were 0.5 eV from measured ones on average."}, "notes": ["Charges from +2 to −2 were calculated, in a supercell of 50 atoms whose images lie 10.1 Å apart. There, at one mean-value k-point, away from Γ, VASP relaxed 15 defect structures with PBEsol, and then, with r²SCAN+rVV10, the best at each charge that the defect held. A relaxation stops, often at its first step in the second functional, once it is predicted to gain under 4 meV more in the first or 8 meV in the second, and that gain is counted. One that runs out of steps may have up to 50 meV left. The size correction (after Kumagai and Oba) uses a static permittivity of 9 to 21 by axis.", "The remaining notes are on the crystal's structure and ground state.", "Without spin–orbit coupling, a narrow gap in r²SCAN+rVV10 of a compound of Sb, Te, Hg or Tl can be too wide as well as too narrow.", "With spin–orbit coupling a gap in r²SCAN+rVV10 is usually too narrow, so it needn't be nearer the real one than the gap without."], "values": {"host_band_gap_eV": 0.95, "stable_charges": [2, 0], "further_charges_may_be_stable": true, "transition_levels": [{"charges": "+2/0", "above_valence_band_eV": 0.32, "below_conduction_band_eV": 0.63}]}, "structure": {"cell": {"a": 7.076, "c": 7.212}, "sites": [["In", "2c", "1/3", "2/3", 0], ["Si", "2e", 0, 0, 0.1602], ["Te", "6k", 0.3389, 0, 0.2627]], "relaxed_in": "r²SCAN+rVV10", "starting_structure": "a calculated one from the Materials Project"}, "ground_state": {"method": "r²SCAN+rVV10", "program": "our DFT code", "energy_above_hull_meV_per_atom": 0, "magnetic_order": "none"}, "notes_on_the_results": {"notes": ["VASP then ran HSE06 on three of the defect's structures and on the perfect cell, with the atoms held. Those are the states that were stable in r²SCAN or might become so, and the hybrid hasn't tested any other charge. The valence-band top is the perfect cell's highest level, moved by r²SCAN's step from its k-point to the true top, and the gap of 1.0 eV is HSE06's by our DFT code. These values leave out spin–orbit coupling, which narrows the ground state's gap by 0.10 eV.", "As the Fermi level rises through the gap, the defect's charge goes from +2 to 0. (+2/0) lies 0.32 eV above the valence-band top and 0.63 eV below the conduction-band bottom. It takes more than one electron at once, but there the charge +1 lies 0.03 eV higher, so near that a negative U isn't shown. No negative state was found to be stable in the gap.", "Counting from the valence-band top, the study from r²SCAN+rVV10's energies, in the same gap, has (+2/+1) at 0.24 eV; (+1/0) at 0.27 eV.", "At a charge of 0, its nearest Si (at first 2.51 Å away) moves about 0.5 Å inwards, and its 2 nearest In (at first 3.01 Å away) move about 0.35 Å outwards. At a charge of +2, its nearest Si (at first 2.51 Å away) moves about 0.5 Å outwards, and its 2 nearest In (at first 3.01 Å away) move about 0.4 Å outwards."]}, "run_times": {"this_property": ["Our DFT code, r²SCAN single point, 2 runs (10 atoms): 5 s (4×4×4 k-mesh) and 7 s (150 k-points) on 4 vCPUs (AMD EPYC).", "Our DFT code, r²SCAN single point with band energies (10 atoms, 81 k-points, bands at 66 k-points): 5 s on 16 vCPUs (AMD EPYC).", "Our DFT code, r²SCAN single point with band energies, 4 runs (10 atoms): from 6 s (4×4×4 k-mesh, bands at 4 k-points) to 8 s (81 k-points, bands at 33 k-points) on 4 vCPUs (AMD EPYC), summing to 29 s.", "Our DFT code, HSE06 single point with band energies (10 atoms, 4×4×4 k-mesh, bands at 3 k-points): 86 s on 16 vCPUs (AMD EPYC).", "Our DFT code, r²SCAN DFPT Γ-point phonons, permittivity and Born charges with their ground state (10 atoms, 81 k-points, 192-point k-mesh for the density and further k-points of its own for the field's response): 76 s on 16 vCPUs (AMD EPYC).", "pydefect, finite-size charge corrections, 17 runs: 2 to 3 s each on 4 vCPUs (AMD EPYC), summing to 45 s.", "Its runs, timed or not, include those on the perfect crystal, and the semilocal search for the defect's structures."]}}